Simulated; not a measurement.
{"molecule": "ZrCpCl2", "what": "The cross section and rate for the ionisation of dichloro(cyclopentadienyl)zirconium by electrons, with its polarisability, in the gas", "formula": "C5H5Cl2Zr", "ligands": {"Cp": "cyclopentadienyl"}, "about": "Each species is calculated as one molecule in vacuum, in its lowest form found. Molecules are chosen to fill series, and some have never been made.", "series": ["The ions of MCpCl2, in the gas", "The ions of ZrCl2X, in the gas", "The ions of ZrCpX2, in the gas", "The ions of ZrCpₙCl2, in the gas", "The ions of ZrCp₃₋ₙClₙ, in the gas", "The ions of ZrCpClₙ, in the gas"], "method": {"structure": "The lowest form found of the neutral, a doublet, from starts that the learned potential OrbMol-v2 proposed. It was relaxed in ωB97X-D3(BJ), in PySCF.", "cross_section": "The binary-encounter-Bethe (BEB) model of Kim and Rudd (Phys. Rev. A 50, 3954), a formula with no fitted constant, on the binding and kinetic energies of Hartree–Fock orbitals from PySCF 2.15.1. Those are in def2-TZVP. The level with the largest share (99%) of the orbital that ωB97X-D3(BJ)'s ion lacks is moved to ωB97M-V's vertical ionisation energy, as is any that lies above that, and the others keep Hartree–Fock's energies, which are often too deep. The rates depend strongly on those levels, so they're rougher than the peak. It's the total over all the ions that a collision gives, but leaves out excitation followed by autoionisation. Orbitals of like energies are listed together. Atoms beyond Ne have that basis uncontracted, and SBKJC core potentials, after Huo and Kim (Chem. Phys. Lett. 319, 576). Ionisation from those cores is left out.", "on_G₀W₀'s_levels": "The same sum, on ωB97X-D3(BJ)'s orbitals in that basis, with their binding energies from PySCF's G₀W₀ (density-fitted, by analytic continuation), and with no level moved. Each estimates a band of the photoelectron spectrum, without spin–orbit coupling, though beyond about 20 eV a real band often breaks up into satellites. Levels that DFT puts deeper than 40 eV only keep DFT's energies, and are marked so. A level's make-up is Löwdin's, in the free atoms' orbitals. Each spin has levels of its own, which only roughly stand for the ion's multiplets.", "dipole_and_polarisability": "ωB97M-V without its VV10 term, in PySCF, with all electrons in x2c-TZVPPall and diffuse functions. The polarisability is the electronic part alone, from the dipole in small static fields."}, "checks_against_measurements": ["On 1 measured peak cross section of a transition metal's compound, BEB on Hartree–Fock's levels is off by 0.30 Å² (2.0%), but that is too few to judge. BEB on G₀W₀'s levels is off by 9.7%.", "The rates, and the cross sections away from the peak, aren't checked.", "On 23 measured first photoelectron bands of transition metals' compounds (mostly closed shells), G₀W₀ is off by a mean of 0.25 eV (2.6%) and at most 0.7 eV, which passes the limit of 5% that was set beforehand. Their deeper levels aren't checked.", "On 16 measured polarisabilities (of hydrides, halides, three metallocenes and OsO4), ωB97M-V is off by a mean of 0.31 Å³ (3.6%), which passes the limit of 6% that was set beforehand, as do its trends. It had no case like this one, so this counts as unchecked."], "vertical_ionisation_energy_eV": {"ωB97M-V": 6.97, "PBE0-D3(BJ)": 6.95, "r²SCAN-D4": 6.95, "B2GP-PLYP-D3(BJ)": 6.91, "CCSD(T)": 6.99}, "Hartree–Fock_orbitals_[binding_eV,kinetic_eV,electrons]": [[8.5, 33.4, 1, "moved to the ionisation energy"], [9.9, 29.8, 2], [10.2, 29.3, 2], [12.2, 22.4, 6], [12.5, 21.9, 2], [13.2, 25.8, 4], [15.2, 36.6, 4], [15.5, 25.8, 2], [15.9, 34.0, 4], [20.1, 26.0, 2], [21.0, 35.8, 4], [27.1, 41.4, 4], [28.4, 16.0, 4], [32.7, 39.1, 2], [40.4, 41.7, 1], [41.8, 39.8, 3], [42.5, 40.0, 2], [69.0, 27.6, 2], [306.6, 435.9, 10]], "BEB_cross_section_Å²": {"8 eV": 0.156, "10 eV": 0.471, "12 eV": 1.25, "15 eV": 3.65, "20 eV": 8.27, "30 eV": 14.6, "50 eV": 19.7, "70 eV": 20.7, "100 eV": 20.0, "200 eV": 15.7, "500 eV": 9.14, "1000 eV": 5.52}, "its_peak": {"eV": 72, "Å²": 20.7}, "BEB_rate_coefficient_for_Maxwellian_electrons_m³_per_s": {"kT = 2 eV": {"value": 8.5e-16, "with_the_methods'_highest_and_lowest_ionisation_energies": [8.5e-16, 8.7e-16]}, "kT = 3 eV": {"value": 5.5e-15, "with_the_methods'_highest_and_lowest_ionisation_energies": [5.5e-15, 5.5e-15]}, "kT = 5 eV": {"value": 3.1e-14, "with_the_methods'_highest_and_lowest_ionisation_energies": [3.1e-14, 3.1e-14]}, "kT = 10 eV": {"value": 1.5e-13, "with_the_methods'_highest_and_lowest_ionisation_energies": [1.5e-13, 1.5e-13]}}, "on_G₀W₀'s_levels": {"G₀W₀_levels_[binding_eV,kinetic_eV,electrons,make-up]": [[7.0, 32.8, 1, "77% Zr 4d"], [9.7, 31.0, 2, "72% C 2p, 22% Cl 3p"], [10.0, 31.1, 2, "84% C 2p"], [11.5, 23.0, 5, "91% Cl 3p"], [11.7, 22.3, 3, "89% Cl 3p"], [12.3, 26.2, 4, "77% Cl 3p"], [13.9, 37.2, 4, "78% C 2p"], [14.1, 27.0, 2, "84% C 2p"], [14.5, 34.7, 4, "70% C 2p, 26% H 1s"], [18.3, 26.4, 2, "56% C 2p, 29% H 1s"], [18.7, 36.7, 4, "49% C 2p, 25% C 2s"], [23.3, 42.2, 4, "54% C 2s, 29% C 2p"], [23.8, 16.0, 4, "90% Cl 3s"], [27.7, 39.7, 2, "61% C 2s, 23% C 2p"], [36.7, 40.3, 3, "96% Zr 4p"], [37.3, 40.1, 3, "96% Zr 4p"], [61.1, 27.8, 2, "97% Zr 4s", "DFT's"], [280.6, 435.4, 10, "99% C 1s", "DFT's"]], "BEB_cross_section_Å²": {"8 eV": 0.152, "10 eV": 0.503, "12 eV": 1.52, "15 eV": 4.65, "20 eV": 9.98, "30 eV": 17.1, "50 eV": 22.5, "70 eV": 23.4, "100 eV": 22.5, "200 eV": 17.5, "500 eV": 10.1, "1000 eV": 6.07}, "its_peak": {"eV": 69, "Å²": 23.4}, "BEB_rate_coefficient_for_Maxwellian_electrons_m³_per_s": {"kT = 2 eV": 1e-15, "kT = 3 eV": 6.6e-15, "kT = 5 eV": 3.8e-14, "kT = 10 eV": 1.8e-13}, "agreement": "Its first level, at 7.00 eV, is within 1% of ωB97M-V's vertical ionisation energy. Its peak is 13% above that on Hartree–Fock's levels, and its rate at kT = 3 eV is 20% above theirs."}, "in_ωB97M-V": {"dipole_moment_D": 3.55, "mean_polarisability_Å³": 17.8}, "atoms_in_ωB97X-D3(BJ)_Å": "Zr 0.000 0.000 0.000; C 1.743 -1.708 0.500; C 1.608 -1.669 -0.906; C 0.291 -2.090 -1.241; C -0.378 -2.411 -0.027; C 0.511 -2.157 1.053; H 2.626 -1.408 1.065; H 2.370 -1.331 -1.610; H -0.115 -2.190 -2.248; H -1.409 -2.755 0.063; H 0.301 -2.310 2.112; Cl -2.296 0.474 0.323; Cl 1.511 1.815 -0.179", "run_times": ["ωB97X-D3(BJ) relaxations of a neutral species, with its vibrations, and its single points in four functionals and with spin–orbit coupling, and its ions at that structure, its Hartree–Fock orbitals and its dipole in small fields, in PySCF (13 atoms): 1,864 s on 8 vCPUs (AMD EPYC).", "ωB97X-D3(BJ) single points of a neutral and its cation, with the neutral's Hartree–Fock orbitals and G0W0 levels, in PySCF (13 atoms): 243 s on 8 vCPUs (Intel Xeon)."]}